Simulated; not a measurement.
{"formula": "AgCd2IO6", "space_group": "R3", "property": "relaxed structure and formation energy", "method": {"name": "r²SCAN", "program": "our DFT code", "known_error": "On oxides and halides in our tests, it missed measured formation enthalpies by 0.07 eV per atom and volumes by 1% on average. Its competing phases and elements may have used any of our builds. Put on one zero, their energies agreed within 0.13 meV per atom in nine of ten, but about one magnetic run in fifty ended in another state."}, "notes": ["A learned potential took the relaxation's first steps, and DFT finished it. No distortion of lower symmetry was looked for, except any that an order of spins or orbitals brings, so the crystal may be unstable against one.", "The values with spin–orbit coupling rest on a further run, with no atom moved. All the others leave it out. In our tests on six compounds, our DFT code and VASP differed by 0.01 eV per atom on average in the coupling's effect on the formation energy.", "The hull is built from a list of measured and predicted phases of these elements, in the same method. Most of those were relaxed by a learned potential and then loosely by DFT, which in a few left the potential's cell as it was.", "In our tests the cohesive energies of 22 transition metals missed by 0.4 eV per atom on average, and a compound carries its elements' errors in proportion.", "A label such as Cd1 counts that element's sites, in the structure's order.", "The formation energy is relative to fcc Ag, hcp Cd, solid I₂ and O₂ molecules.", "Our list of phases has no other structure of this formula, so none was compared.", "r²SCAN puts Cu's and Ag's filled d levels too high, so such a compound's gap is typically 0.8 to 1.5 eV too narrow, and can close."], "caution": "Some of these results are doubtful; see the notes after them.", "values": {"formation_energy_eV_per_atom": -0.732, "energy_above_hull_meV_per_atom": 5, "cohesive_energy_eV_per_atom": 3.06, "band_gap_eV": 0.35, "gap_is_direct": false, "least_direct_gap_eV": 0.44, "density_g_per_cm3": 6.85, "volume_Å3_per_atom": 13.47, "magnetic_order": "none", "formation_energy_with_spin_orbit_eV_per_atom": -0.72, "band_gap_with_spin_orbit_eV": 0.3, "least_direct_gap_with_spin_orbit_eV": 0.38, "dimensions_of_bonding": 3, "is_polar": true, "nearest_neighbours_Å": {"I–O": 1.9, "Cd–O": 2.22, "Ag–O": 2.31}, "neighbours": {"Ag": "6 O (3 at 2.31 and 3 at 2.62 Å) [AgO₆ octahedron, uneven bonds, angles 81 to 105°]", "Cd1": "6 O (3 at 2.22 and 3 at 2.44 Å)", "Cd2": "6 O (3 at 2.25 and 3 at 2.47 Å)", "I": "6 O (3 at 1.90 and 3 at 1.91 Å) [IO₆ octahedron, angles 86 to 93°]", "O1": "1 I at 1.90 Å, 2 Cd at 2.25 and 2.44 Å and 1 Ag at 2.62 Å", "O2": "1 I at 1.91 Å, 2 Cd at 2.22 and 2.47 Å and 1 Ag at 2.31 Å"}, "shortest_distances_of_other_pairs_Å": {"Ag–Cd": 3.18, "Cd–Cd": 3.91}, "lowest_mixture_of_other_formulas": [{"formula": "Cd5I2O12", "space_group": "P2_1", "share_of_atoms": 0.76, "formation_energy_eV_per_atom": -0.886, "structure_is_by_analogy": true}, {"formula": "Ag5IO6", "space_group": "R-3c", "share_of_atoms": 0.24, "formation_energy_eV_per_atom": -0.265, "structure_is_from": "the Materials Project"}], "energy_above_that_mixture_meV_per_atom": 5}, "structure": {"cell": {"a": 5.652, "c": 14.612}, "sites": [["Ag", "3a", 0, 0, 0], ["Cd", "3a", 0, 0, 0.2178], ["Cd", "3a", 0, 0, 0.7369], ["I", "3a", 0, 0, 0.5227], ["O", "9b", 0.0628, 0.3745, 0.119], ["O", "9b", 0.0697, 0.671, 0.2698]], "relaxed_in": "r²SCAN", "before_relaxation": {"source": "a calculated one from the Alexandria database", "space_group": "R3", "cell": {"a": 5.725, "c": 14.928}, "sites": [["Ag", "3a", 0, 0, 0], ["Cd", "3a", 0, 0, 0.2182], ["Cd", "3a", 0, 0, 0.7374], ["I", "3a", 0, 0, 0.5243], ["O", "9b", 0.0622, 0.3728, 0.1209], ["O", "9b", 0.0685, 0.6703, 0.2712]]}}, "notes_on_the_results": {"notes": ["With a gap as narrow as this crystal's, r²SCAN can put the wrong valley lowest, as it does in Ge.", "Through its 6 O, Ag shares a face with 1 Cd, edges with 3 Cd, and corners with 3 Cd and 6 I. Through its 6 O, Cd1 shares a face with 1 Ag, edges with 3 I, and corners with 3 Ag and 6 Cd (Cd–O–Cd 113 to 130°). Through its 6 O, Cd2 shares a face with 1 I, edges with 3 Ag, and corners with 6 Cd (Cd–O–Cd 113 to 130°) and 3 I. Through its 6 O, I shares a face with 1 Cd, edges with 3 Cd, and corners with 6 Ag and 3 Cd.", "The relaxed crystal is itself among the listed phases, one from Alexandria.", "No moments survive from a start with parallel spins.", "The band gap is indirect, from a point near k = (0, 0, 0.58) to Γ. At their nearest, the two edges' k-points lie 0.25 Å⁻¹ apart. The least direct gap lies at Γ. Here k is in the reciprocal axes of the conventional cell.", "Spin–orbit coupling changes the gap by at most a third, and on average narrows the direct gaps by under a third of the least one, so the bands are taken not to be inverted by it."]}, "run_times": {"relaxation_and_ground_state": ["The learned potential PET-MAD, first guess at the structure, which DFT may not use (10 atoms): 16 s on 4 vCPUs (AMD EPYC).", "Our DFT code, r²SCAN single point, 6 runs (10 atoms): from 9 s (98 k-points, light settings) to 37 s (400 k-points) on 4 vCPUs (Intel Xeon), summing to 1.8 min.", "Our DFT code, r²SCAN relaxation (10 atoms, 5×5×5 k-mesh, 6 steps): 20 s on 4 vCPUs (Intel Xeon).", "Our DFT code, r²SCAN single point with band energies (10 atoms, 196 k-points, bands at 173 k-points): 11 s on 16 vCPUs (Intel Xeon).", "Our DFT code, r²SCAN single point with band energies (10 atoms, 196 k-points, bands at 10 k-points): 18 s on 4 vCPUs (Intel Xeon).", "Our DFT code, r²SCAN+SOC single point with band energies, 2 runs (10 atoms, 98 k-points): 6 s (bands at 10 k-points) and 14 s (with a search for the band edges over many further k-points) on 16 vCPUs.", "Together these used 19 vCPU-minutes."]}}